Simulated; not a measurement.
{"formula": "C8H20NiO4P2S4", "space_group": "P2_1/c", "property": "orbital make-up of the electronic states", "method": {"name": "r²SCAN+rVV10, with Löwdin's projections of the states", "program": "our DFT code", "known_error": "In our tests on 61 crystals, our DFT code and VASP agreed within 0.05 eV on a centre and 1 point on a share nine times in ten, but another choice of orbitals often changes a share by 10 to 60% of itself, and typically moves a centre by 0.1 eV, or by 0.3 for an early metal's d and 0.7 for a metal's p."}, "notes": ["Our DFT code projects the states on free atoms' orbitals, made orthogonal by Löwdin's method, and our own script averages over energy, so counts and shares are approximate.", "A shell's centre is the mean energy of the middle 80% of its filled states, over all its element's atoms, and its marks are the means around their 10% and 90% points. Its count includes its share of the bonds, so a formally empty shell has one too.", "Energies are from the valence-band top, and states are counted down to −12 eV. A shell may have gaps between its marks, so its centre is a mean and needn't be a level. Weight in a distant band can pull a mark far out, and the centre too.", "The shares of the highest filled and the lowest empty state are means over any states that are degenerate with them. Those within 0.3 eV can differ, since a flatter band nearby can outweigh that state.", "The rest of the states lies in shells that aren't named, such as most elements' outer s, or in no orbital, as between the atoms. Most metals' empty p shells aren't projected on, so their neighbours' counts and shares take in part of that weight."], "caution": "Some of these results are doubtful; see the notes after them.", "values": {"filled_shells": {"Ni 3d": {"electrons_per_atom": 8.8, "centre_eV": -0.96, "lower_mark_eV": -3.3, "upper_mark_eV": -0.1}, "H 1s": {"electrons_per_atom": 0.7, "centre_eV": -5.85, "lower_mark_eV": -10.4, "upper_mark_eV": -3.5}, "C 2p": {"electrons_per_atom": 3.0, "centre_eV": -5.95, "lower_mark_eV": -9.0, "upper_mark_eV": -3.9}, "P 3p": {"electrons_per_atom": 1.3, "centre_eV": -6.45, "lower_mark_eV": -8.9, "upper_mark_eV": -3.4}, "O 2p": {"electrons_per_atom": 4.4, "centre_eV": -5.68, "lower_mark_eV": -9.3, "upper_mark_eV": -3.0}, "S 3p": {"electrons_per_atom": 4.5, "centre_eV": -3.17, "lower_mark_eV": -6.3, "upper_mark_eV": -1.4}}, "shares_within_0.3_eV_of_the_valence_band_top_percent": {"Ni 3d": 81, "S 3p": 14, "P 3p": 1, "O 2p": 1, "the rest": 3}, "shares_within_0.3_eV_of_the_conduction_band_bottom_percent": {"Ni 3d": 46, "S 3p": 45, "O 2p": 1, "P 3p": 1, "H 1s": 1, "C 2p": 1, "the rest": 6}, "shares_of_the_highest_filled_state_percent": {"Ni 3d": 71, "S 3p": 27, "O 2p": 1, "the rest": 2}, "shares_of_the_lowest_empty_state_percent": {"Ni 3d": 46, "S 3p": 44, "O 2p": 1, "H 1s": 1, "P 3p": 1, "the rest": 7}}, "structure": {"cell": {"a": 10.094, "b": 9.81, "c": 8.712, "beta": 104.54}, "sites": [["Ni", "2a", 0, 0, 0], ["H", "4e", 0.0948, 0.0638, 0.569], ["H", "4e", 0.1455, 0.608, 0.12], ["H", "4e", 0.178, 0.5468, 0.8514], ["H", "4e", 0.2855, 0.0899, 0.4379], ["H", "4e", 0.3369, 0.5817, 0.9868], ["H", "4e", 0.3093, 0.1856, 0.1844], ["H", "4e", 0.3875, 0.7066, 0.3172], ["H", "4e", 0.4282, 0.0477, 0.2208], ["H", "4e", 0.461, 0.7321, 0.6659], ["H", "4e", 0.4916, 0.1579, 0.6443], ["C", "4e", 0.1806, 0.5074, 0.0932], ["C", "4e", 0.2502, 0.5117, 0.9597], ["C", "4e", 0.4036, 0.1458, 0.1612], ["C", "4e", 0.481, 0.7462, 0.2924], ["P", "4e", 0.2393, 0.0575, 0.8957], ["O", "4e", 0.2807, 0.0414, 0.7335], ["O", "4e", 0.3794, 0.1211, 0.9913], ["S", "4e", 0.0753, 0.1751, 0.8844], ["S", "4e", 0.185, 0.6152, 0.4849]], "relaxed_in": "r²SCAN+rVV10", "starting_structure": "a measured one from the Crystallography Open Database"}, "ground_state": {"method": "r²SCAN+rVV10", "program": "our DFT code", "energy_above_hull_meV_per_atom": 96, "magnetic_order": "none"}, "notes_on_the_results": {"notes": ["What a shell has below the lowest energy that is counted, as in the 2s bands of N, O and F, is left out, so its count can be short. That limit may run through a band here, so the marks and centres of H 1s may depend on it.", "The remaining notes are on the crystal's structure and ground state.", "Its volume ends 9% smaller than in the measured structure from which it began. The calculation leaves out thermal and zero-point expansion.", "In our tests on crystals of molecules, so narrow a gap in r²SCAN+rVV10 was typically 40 to 50% narrower than HSE06's."]}, "run_times": {"this_property": ["Our DFT code, r²SCAN+rVV10 single point with density of states (78 atoms, 3×3×3 k-mesh, 252-point k-mesh for the density of states): 3.1 min on 16 vCPUs (Intel Xeon)."]}}